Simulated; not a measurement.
{"formula": "MoSi2", "space_group": "I4/mmm", "property": "orbital make-up of the electronic states", "method": {"name": "r²SCAN, with Löwdin's projections of the states", "program": "our DFT code", "known_error": "In our tests on 61 crystals, our DFT code and VASP agreed within 0.05 eV on a centre and 1 point on a share nine times in ten, but another choice of orbitals often changes a share by 10 to 60% of itself, and typically moves a centre by 0.1 eV, or by 0.3 for an early metal's d and 0.7 for a metal's p."}, "notes": ["Our DFT code projects the states on free atoms' orbitals, made orthogonal by Löwdin's method, and our own script averages over energy, so counts and shares are approximate.", "A shell's centre is the mean energy of the middle 80% of its filled states, over all its element's atoms, and its marks are the means around their 10% and 90% points. Its count includes its share of the bonds, so a formally empty shell has one too.", "Energies are from the Fermi level, and states are counted down to −17 eV. A shell may have gaps between its marks, so its centre is a mean and needn't be a level. Weight in a distant band can pull a mark far out, and the centre too.", "Densities of states are of both spins, and are converged to about 5%, except beside narrow peaks and in dips. Those at the Fermi level are averaged over about 0.1 eV, so beside a steep edge they take in its tail.", "The rest of the states lies in shells that aren't named, such as most elements' outer s, or in no orbital, as between the atoms. Most metals' empty p shells aren't projected on, so their neighbours' counts and shares take in part of that weight."], "values": {"filled_shells": {"Mo 4d": {"electrons_per_atom": 5.7, "centre_eV": -3.11, "lower_mark_eV": -7.6, "upper_mark_eV": -1.1}, "Si 3p": {"electrons_per_atom": 2.6, "centre_eV": -4.79, "lower_mark_eV": -9.9, "upper_mark_eV": -1.9}}, "states_at_the_fermi_level_per_eV_per_atom": 0.068, "mean_states_per_eV_per_atom_in_ranges_from_the_fermi_level": {"−1.5 to 0 eV": 0.25, "−0.3 to 0 eV": 0.066, "0 to 0.3 eV": 0.073, "0 to 1.5 eV": 0.2}, "shares_at_the_fermi_level_percent": {"Mo 4d": 67, "Si 3p": 30, "the rest": 3}, "states_at_the_fermi_level_per_eV_per_atom_of_its_element": {"Mo 4d": 0.14, "Si 3p": 0.031}}, "structure": {"cell": {"a": 3.202, "c": 7.819}, "sites": [["Mo", "2a", 0, 0, 0], ["Si", "4e", 0, 0, 0.3353]], "relaxed_in": "r²SCAN", "starting_structure": "a measured one from the Crystallography Open Database"}, "ground_state": {"method": "r²SCAN", "program": "our DFT code", "energy_above_hull_meV_per_atom": 0, "magnetic_order": "none"}, "notes_on_the_results": {"notes": ["Within 1.5 eV of the Fermi level the density of states, per eV and atom and averaged over about 0.1 eV, is highest (0.42) at the lower end of that range. Within 1.5 eV of the Fermi level it is lowest (0.066) at −0.15 eV."]}, "run_times": {"this_property": ["Our DFT code, r²SCAN single point with density of states (3 atoms, 12×12×12 k-mesh, 22×22×22 k-mesh for the density of states): 13 s on 4 vCPUs (AMD EPYC)."]}}